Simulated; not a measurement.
{"formula": "GdScO3", "space_group": "P6_3/mmc", "property": "surface energy and band edges", "of": {"face": "(1 1 -2 0)", "termination": "GdScO3, with GdScO3 at 1.80 Å beneath it as cut"}, "method": {"name": "r²SCAN on a slab, with HSE06 for the band edges that are marked so", "program": "dft", "known_error": "Magnets with a gap are untested, and on ten faces of other crystals ionisation energies were on average 0.8 eV too low in r²SCAN and 0.4 eV off in HSE06, and up to 1.7 and 1.1 too low."}, "notes": ["The slab was started in the crystal's magnetic order, and no other was tried at the face.", "The band edges are the crystal's own, and leave out the face's states in the gap.", "The moments are sizes, for each element's outermost atoms, however deep those lie. Each is within a sphere whose radius is about 0.4 of its atom's shortest bond, so a change in that bond at the face changes the value by that alone.", "The cut breaks 10.4 Gd–O (2.32 Å) and 5.2 Sc–O (2.08 Å) bonds per nm², for the two new faces together.", "The slab's atoms weren't shaken in DFT, so any distortion that orders the orbitals at the face may have been missed. In our tests with a U on six faces whose ions have a choice of orbitals, shaking lowered two surface energies, by 12 and 23%.", "The slab is bare and stoichiometric. A learned potential (PET-OMat, with Tb for Gd) chose its cut and starting positions, from which r²SCAN relaxed it, with its middle held. A reconstruction may have been missed.", "The remaining notes are on the crystal's structure and ground state.", "The gap in r²SCAN is typically 20 to 30% too narrow, by our tests.", "r²SCAN can choose the wrong magnetic order, or give one to a crystal that really has none."], "caution": "Some of these results are doubtful; see the notes after them.", "values": {"surface_energy_J_per_m2": 1.32, "ionisation_energy_eV": 5.06, "electron_affinity_eV": 1.52, "ionisation_energy_hse06_eV": 5.81, "electron_affinity_hse06_eV": 1.0, "gap_at_face_eV": 3.37, "filled_surface_states_above_valence_top_eV": 0.17, "tensile_surface_stress_averaged_over_directions_N_per_m": 0.7, "outer_atoms_move_out_from_slab_middle_A": {"Gd": -0.15, "Sc": -0.16, "O": {"least": -0.18, "greatest": 0.04}}, "moment_within_spheres_of_topmost_atoms_μB": {"Gd": 6.81}, "their_moment_within_spheres_in_the_crystal_μB": {"Gd": 6.86}}, "structure": {"cell": {"a": 3.611, "c": 12.298}, "sites": [["Gd", "2a", 0, 0, 0], ["Sc", "2c", "1/3", "2/3", 0.25], ["O", "2b", 0, 0, 0.25], ["O", "4f", "1/3", "2/3", 0.0836]], "relaxed_in": "r²SCAN", "starting_structure": "a calculated one from the Alexandria database", "slab": {"atoms": 100, "thickness_A": 18.1, "surface_cell": {"a": 6.25, "b": 12.3, "gamma": 90.0}}}, "ground_state": {"method": "r²SCAN", "program": "dft", "energy_above_hull_meV_per_atom": 42, "magnetic_order": "antiferromagnetic"}, "notes_on_the_results": {"notes": ["Relaxed in a learned potential, the crystal itself gains a little by distorting, which may have lowered this surface energy by up to 0.07 J/m².", "The remaining notes are on the crystal's structure and ground state.", "The crystal lies 42 meV per atom above another structure of this formula, a measured one (COD 1539552) in space group Pnma."]}, "run_times": {"this_property": ["The learned potential PET-OMat, first guess at the structure, which DFT may not use (20 atoms): 11 s on 4 vCPUs (AMD EPYC).", "The learned potential PET-OMat, screening and relaxations of candidate slabs, 4 runs: from 58 s (at most 96 atoms, 1 face) to 7.5 min (at most 200 atoms, 6 faces) on 16 vCPUs (AMD EPYC), summing to 15 min.", "r²SCAN relaxation in a fixed cell, 6 runs (spin-polarised, cell with vacuum): from 43 s (40 atoms, 10 k-points, 6 steps) to 7.1 min (120 atoms, 6 k-points, 7 steps) on 16 vCPUs, summing to 18 min.", "r²SCAN single point, 7 runs (spin-polarised, cell with vacuum): from 32 s (40 atoms, 12 k-points) to 3.3 min (120 atoms, 6 k-points) on 16 vCPUs (AMD EPYC), summing to 9.6 min.", "r²SCAN single point, 5 runs (spin-polarised): from 27 s (20 atoms, 48 k-points) to 66 s (60 atoms, 2 k-points, cell with vacuum) on 4 vCPUs (AMD EPYC), summing to 3.5 min.", "r²SCAN single point with band energies, 3 runs (spin-polarised, cell with vacuum): from 91 s (60 atoms, 12 k-points, bands at 21 k-points) to 11 min (120 atoms, 6 k-points, bands at 17 k-points) on 16 vCPUs (AMD EPYC), summing to 16 min.", "r²SCAN single point with band energies, 2 runs (20 atoms, 30 k-points, bands at 1 k-point, spin-polarised): 20 to 22 s each on 4 vCPUs (AMD EPYC).", "HSE06 single point with band energies (20 atoms, 30 k-points, bands at 3 k-points, spin-polarised): 48 s on 16 vCPUs (AMD EPYC).", "HSE06 single point, 3 runs (spin-polarised, cell with vacuum): from 1.8 min (60 atoms, 2 k-points) to 3.1 min (80 atoms, 2 k-points) on 16 vCPUs (AMD EPYC), summing to 6.9 min.", "Together these used 18 vCPU-hours.", "These runs were for 3 cuts of its faces together."]}}